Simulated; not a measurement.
{"formula": "Cs2AgFe3F12", "space_group": "P-1", "property": "magnetic ground state among collinear orders", "method": {"name": "r²SCAN+U (U = 2.5 eV on Fe)", "program": "dft", "known_error": "On oxides and halides with a U in our tests, it told rightly whether a magnet has a net moment or is an antiferromagnet in 158 of 184, missed measured ordered moments by 0.3 μB on average, and gave an order to 10 of 11 that really have none. Its competing phases and elements may have used any of our builds. Put on one zero, their energies agreed within 0.13 meV per atom in nine of ten, but about one magnetic run in fifty ended in another state."}, "notes": ["The moments are spins alone, and a site's is that within a sphere whose radius is about 0.4 of its atom's shortest bond.", "A label such as Fe1 counts that element's sites, in the structure's order.", "In our tests on five chlorides and bromides, the gap in r²SCAN with a U was up to 1.5 eV too narrow. We have tested no fluoride, whose gap may be several eV too narrow."], "caution": "Some of these results are doubtful; see the notes after them.", "structure": {"cell": {"a": 7.347, "b": 7.465, "c": 7.482, "alpha": 60.21, "beta": 61.28, "gamma": 89.79}, "sites": [["Cs", "2i", 0.1437, 0.3653, 0.2601], ["Ag", "1a", 0, 0, 0], ["Fe", "1d", 0.5, 0, 0], ["Fe", "1f", 0.5, 0, 0.5], ["Fe", "1h", 0.5, 0.5, 0.5], ["F", "2i", 0.1955, 0.3827, 0.6661], ["F", "2i", 0.1954, 0.9059, 0.2131], ["F", "2i", 0.1974, 0.9586, 0.6521], ["F", "2i", 0.4453, 0.6948, 0.6109], ["F", "2i", 0.4666, 0.8987, 0.8156], ["F", "2i", 0.4862, 0.291, 0.8024]], "relaxed_in": "r²SCAN+U (U = 2.5 eV on Fe)", "starting_structure": "a guess, made by putting other elements into another crystal's structure, and relaxing or resizing it with learned potentials"}, "values": {"magnetic_order": "ferrimagnetic", "kind_of_order_is_decided_in_this_method": false, "net_moment_μB_per_formula_unit": 5.0, "magnetisation_T": 0.2, "site_moments_μB": {"Fe1": 4.02, "Fe2": 4.04, "Fe3": -4.03, "F5": 0.13, "F1": -0.11, "F2": 0.12, "F3": 0.12}, "list_of_orders": [{"order": "the ground state's order (spins opposed in 2/3 of the Fe–Fe pairs at 3.76 Å, 2/3 at 6.46 Å and 2/3 at 6.51 Å)", "energy_meV_per_magnetic_atom": -53}, {"order": "spins opposed in 2/3 of the Fe–Fe pairs at 3.76 Å, 1/3 at 6.46 Å and 2/3 at 6.51 Å", "energy_meV_per_magnetic_atom": -53}, {"order": "spins opposed in 2/3 of the Fe–Fe pairs at 3.76 Å, 2/3 at 6.46 Å and 1/3 at 6.51 Å", "energy_meV_per_magnetic_atom": -53}, {"order": "spins opposed in 2/3 of the Fe–Fe pairs at 3.76 Å, 1/3 at 6.46 Å and 1/3 at 6.51 Å", "energy_meV_per_magnetic_atom": -53}, {"order": "parallel spins", "energy_meV_per_magnetic_atom": 0}]}, "ground_state": {"method": "r²SCAN+U", "program": "dft", "energy_above_hull_meV_per_atom": 0}, "notes_on_the_results": {"notes": ["By their coarse meshes of k-points, the list's energies can be several meV off.", "The crystal's relaxation began in space group R-3m with 18 atoms in the primitive cell, and didn't keep that symmetry.", "The magnetic order is undecided, since the lowest states are too close to rank with confidence. One of them has opposed spins and no net moment, and the values are for another. Spins are opposed in all of the Fe2–Fe3 pairs at 3.73 Å and in none of the Fe1–Fe2 pairs at 3.74 Å. The pairs that F bridges at over 140° are Fe–F–Fe at 3.74 Å (143 to 146°), 2/3 opposed.", "This is the lowest state found from seven collinear starts. The list's distances and energies, per Fe, are from rougher runs with fewer k-points, on the structure to which parallel spins first relaxed. With the two compared states relaxed and with the full k-points, this state lies 52 meV per Fe below parallel spins. The gap depends on the order: in r²SCAN+U and on the same k-points, another state, with opposed spins and no net moment, has a gap that is 0.09 eV wider. The list leaves out further states, from −0.4 up.", "Parallel spins gain 11.4 meV per Fe by a distortion that changes the crystal's symmetry, to which an opposed order led, and the comparison allows for that."]}}